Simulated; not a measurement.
{"formula": "EuRh6Si4", "space_group": "P-6m2", "property": "relaxed structure and formation energy", "method": {"name": "r²SCAN", "program": "dft", "known_error": "On alloys and other crystals with few anions or none in our tests, it missed measured formation enthalpies by 0.05 eV per atom and volumes by 1.5% on average. Its competing phases and elements may have used any of our builds. Put on one zero, their energies agreed within 0.13 meV per atom in nine of ten, but about one magnetic run in fifty ended in another state."}, "notes": ["A learned potential took the relaxation's first steps, and DFT finished it. No distortion of lower symmetry was looked for, except any that an order of spins or orbitals brings, so the crystal may be unstable against one.", "The hull is built from a list of measured and predicted phases of these elements, in the same method. Most of those were relaxed by a learned potential and then loosely by DFT, which in a few left the potential's cell as it was.", "In our tests the cohesive energies of 22 transition metals missed by 0.4 eV per atom on average, and a compound carries its elements' errors in proportion.", "The states at the Fermi level are averaged over about 0.1 eV.", "A label such as Rh1 counts that element's sites, in the structure's order.", "The formation energy is relative to distorted bcc Eu (antiferromagnetic in r²SCAN), fcc Rh and diamond Si.", "Our list of phases has no other structure of this formula, so none was compared.", "r²SCAN puts Eu's filled 4f levels too high, which narrows the gap of a compound of divalent Eu or closes it, and its volume can be 5% too small. It also binds trivalent Eu too weakly, by about 0.6 eV for each Eu atom beyond its usual error, in our test against measurement.", "r²SCAN can choose the wrong magnetic order in a metal."], "caution": "Some of these results are doubtful; see the notes after them.", "values": {"formation_energy_eV_per_atom": -0.968, "energy_above_hull_meV_per_atom": 0, "cohesive_energy_eV_per_atom": 5.83, "band_gap_eV": 0.0, "states_at_fermi_level_per_eV_per_atom": 0.64, "unenhanced_sommerfeld_coefficient_mJ_per_K2_per_mol_of_atoms": 1.51, "density_g_per_cm3": 9.14, "volume_Å3_per_atom": 14.56, "magnetic_order": "ferromagnetic", "kind_of_order_is_decided_in_this_method": false, "net_moment_μB_per_formula_unit": 6.76, "dimensions_of_bonding": 3, "is_polar": false, "nearest_neighbours_Å": {"Rh–Si": 2.42, "Eu–Rh": 3.08}, "neighbours": {"Eu": "12 Rh (6 at 3.08 and 6 at 3.52 Å), 6 Si at 3.09 Å and 2 Eu at 3.78 Å", "Rh1": "5 Si (1 at 2.42 and 4 at 2.48 Å), 6 Rh (2 at 2.81 and 4 at 2.85 Å) and 2 Eu at 3.52 Å", "Rh2": "4 Si (2 at 2.44 and 2 at 2.48 Å), 6 Rh (2 at 2.80 and 4 at 2.85 Å) and 2 Eu at 3.08 Å", "Si1": "9 Rh (3 at 2.42 and 6 at 2.48 Å) [tricapped trigonal prism]", "Si2": "6 Rh (2 at 2.44 and 4 at 2.48 Å), 2 Si at 2.75 Å and 2 Eu at 3.09 Å"}, "lowest_mixture_of_other_formulas": [{"formula": "EuRh3Si2", "space_group": "Imma", "share_of_atoms": 0.545, "formation_energy_eV_per_atom": -1.019, "structure_is_by_analogy": true}, {"formula": "Rh3Si2", "space_group": "P-3m1", "share_of_atoms": 0.455, "formation_energy_eV_per_atom": -0.858, "structure_is_from": "the Materials Project"}], "energy_above_that_mixture_meV_per_atom": -22}, "structure": {"cell": {"a": 7, "c": 3.775}, "sites": [["Eu", "1a", 0, 0, 0], ["Rh", "3j", 0.5331, 0.4669, 0], ["Rh", "3k", 0.2002, 0.7998, 0.5], ["Si", "1c", "1/3", "2/3", 0], ["Si", "3k", 0.7977, 0.2023, 0.5]], "relaxed_in": "r²SCAN", "before_relaxation": {"source": "a guess, made by putting other elements into another crystal's structure, and relaxing or resizing it with learned potentials", "space_group": "P-6m2", "cell": {"a": 7.012, "c": 3.777}, "sites": [["Eu", "1a", 0, 0, 0], ["Rh", "3j", 0.5334, 0.4666, 0], ["Rh", "3k", 0.2001, 0.7999, 0.5], ["Si", "1c", "1/3", "2/3", 0], ["Si", "3k", 0.7986, 0.2014, 0.5]]}}, "notes_on_the_results": {"notes": ["Another state ties with parallel spins, which are shown by convention.", "The relaxed crystal is itself among the listed phases, one built by analogy with a form of PrRh₆Ge₄.", "The magnetic order is undecided, since the lowest states are too close to rank with confidence."]}, "run_times": {"relaxation_and_ground_state": ["The learned potential PET-OMat, first guess at the structure, which DFT may not use (11 atoms): 14 s on 4 vCPUs (AMD EPYC).", "r²SCAN single point, 4 runs (11 atoms, spin-polarised): from 20 s (96 k-points) to 75 s (637 k-points) on 4 vCPUs (Intel Xeon), summing to 2.4 min.", "r²SCAN single point, 5 runs (spin-polarised): from 14 s (22 atoms, 5×5×5 k-mesh, light settings) to 62 s (22 atoms, 180 k-points, light settings) on 16 vCPUs (Intel Xeon), summing to 3.2 min.", "r²SCAN relaxation (11 atoms, 270 k-points, spin-polarised, 5 steps): 26 s on 16 vCPUs (AMD EPYC).", "r²SCAN single point with band energies (11 atoms, 686 k-points, bands at 144 k-points, spin-polarised): 58 s on 16 vCPUs (Intel Xeon).", "Together these used 85 vCPU-minutes."]}}